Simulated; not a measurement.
{"formula": "MgZr4Zn5", "space_group": "P4/mmm", "property": "electric field gradients and quadrupole couplings", "method": {"name": "r²SCAN", "program": "dft", "known_error": "In our tests on 74 crystals, 83 quadrupole couplings of various elements lay typically 10% from the measured ones, and within 25% four times in five, though small ones can be far off."}, "notes": ["The gradients are for atoms at rest. Vzz is the tensor's principal value of largest size. A coupling is the size of eQVzz/h, for the isotope's tabulated quadrupole moment Q (Stone, IAEA, INDC(NDS)-0833, 2021). A site's number counts its element's sites in the structure's order."], "caution": "Some of these results are doubtful; see the notes after them.", "values": {"sites": {"Mg": {"Vzz_1e21_V_per_m2": -0.98, "asymmetry": 0.0, "isotope": "25Mg", "quadrupole_coupling_size_MHz": 4.72, "highest_NQR_line_MHz": 1.42}, "Zr1": {"Vzz_1e21_V_per_m2": 3.6, "asymmetry": 0.0, "isotope": "91Zr", "quadrupole_coupling_size_MHz": 15.3, "highest_NQR_line_MHz": 4.59}, "Zr2": {"Vzz_1e21_V_per_m2": 0.17, "asymmetry": 0.0, "isotope": "91Zr", "quadrupole_coupling_size_MHz": 0.728, "highest_NQR_line_MHz": 0.218}, "Zn1": {"Vzz_1e21_V_per_m2": 0.35, "asymmetry": 0.0, "Vzz_axis": "along c", "isotope": "67Zn", "quadrupole_coupling_size_MHz": 1.04, "highest_NQR_line_MHz": 0.313}, "Zn2": {"Vzz_1e21_V_per_m2": 1.44, "asymmetry": 0.0, "Vzz_axis": "along c", "isotope": "67Zn", "quadrupole_coupling_size_MHz": 4.24, "highest_NQR_line_MHz": 1.27}, "Zn3": {"Vzz_1e21_V_per_m2": 0.8, "asymmetry": 0.0, "Vzz_axis": "along c", "isotope": "67Zn", "quadrupole_coupling_size_MHz": 2.37, "highest_NQR_line_MHz": 0.711}}}, "structure": {"cell": {"a": 3.301, "c": 16.686}, "sites": [["Mg", "1a", 0, 0, 0], ["Zr", "2g", 0, 0, 0.1964], ["Zr", "2g", 0, 0, 0.3997], ["Zn", "1d", 0.5, 0.5, 0.5], ["Zn", "2h", 0.5, 0.5, 0.098], ["Zn", "2h", 0.5, 0.5, 0.3001]], "relaxed_in": "r²SCAN", "starting_structure": "a calculated one from the Alexandria database"}, "ground_state": {"method": "r²SCAN", "program": "dft", "energy_above_hull_meV_per_atom": 47, "magnetic_order": "none"}, "notes_on_the_results": {"notes": ["At Mg, Zr1 and Zr2, a coarser mesh of k-points may change the gradient by up to a quarter, or by 0.04 × 10²¹ V/m² where it is small."]}, "run_times": {"this_property": ["r²SCAN single point with electric field gradients (10 atoms, 2,166 k-points): 17 s on 16 vCPUs (AMD EPYC).", "r²SCAN single point with electric field gradients (10 atoms, 1,024 k-points): 28 s on 4 vCPUs (AMD EPYC).", "Together these used 6.4 vCPU-minutes."]}}